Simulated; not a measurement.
{"formula": "Na4BiPu3S8", "space_group": "R-3m", "property": "lattice thermal conductivity", "of": {"temperature_K": 600}, "method": {"name": "the phonons' Boltzmann equation with three-phonon, four-phonon and isotope scattering but none by spins, and wave-like tunnelling between branches, on forces from r²SCAN", "program": "The DFT code, phono3py 4.13 and FourPhonon 1.3, with our own scripts for the force constants", "known_error": "In our tests near 300 K, some in PBEsol, crystals that were too anharmonic for this method or had imaginary modes came out at 0.3 to 4 times the measured value."}, "notes": ["The crystal is taken as perfectly ordered, and any mixing of its elements on one kind of site, as in a solid solution, would usually lower the conductivity, and greatly if their masses differ widely.", "The forces are those of the ferromagnetic state that was calculated, at 0 K. Heat that the spins carry is left out, and so is their scattering of phonons. That scattering would lower the lattice's part, above all where the spins are disordered. In our test at 300 K, MnF₂, MnO and MnTe, and NiO and Fe₂O₃ with a U, came out at 0.7 to 1.4 times their measured conductivities, but Cr₂O₃ at 3.4 times.", "An element's sites are numbered in the order in which the structure lists them.", "Pu is taken as one isotope, and the defects that radioactive decay leaves in a real crystal, which lower its conductivity, are left out.", "Wavevectors q are in the reciprocal axes of the conventional cell.", "The vibrations are calculated without spin–orbit coupling, which can shift them with such heavy atoms.", "We haven't tested the vibrations of any compound of Np, Pu, Am or Cm against measurement.", "The remaining notes are on the crystal's structure and ground state.", "A partly filled 5f shell has several states in r²SCAN, and a calculation can end in one that is up to 0.1 eV per atom above the lowest, with another gap and another ranking of the magnetic orders.", "r²SCAN puts the filled 5f levels of plutonium too high and the empty ones too low, so the real gap may be much wider than r²SCAN's.", "With spin–orbit coupling a gap in r²SCAN is usually too narrow, so it needn't be nearer the real one than the gap without.", "r²SCAN can choose the wrong magnetic order, or give one to a crystal that really has none."], "caution": "Some of these results are doubtful; see the notes after them.", "structure": {"cell": {"a": 8.166, "c": 19.848}, "sites": [["Na", "3a", 0, 0, 0], ["Na", "9e", 0.5, 0, 0], ["Bi", "3b", 0, 0, 0.5], ["Pu", "9d", 0.5, 0, 0.5], ["S", "6c", 0, 0, 0.2436], ["S", "18h", 0.1654, 0.8346, 0.0889]], "relaxed_in": "r²SCAN", "starting_structure": "a calculated one from the Alexandria database"}, "values": {"conductivity_W_per_m_K": null}, "ground_state": {"method": "r²SCAN", "program": "dft", "energy_above_hull_meV_per_atom": 0, "magnetic_order": "ferromagnetic", "kind_of_order_is_decided_in_this_method": false}, "notes_on_the_results": {"notes": ["The conductivity isn't settled, since at 600 K the calculated widths of its phonons are on average 8.1% of their frequencies, and we trust this perturbation theory only up to 8%. Without four-phonon scattering, whose calculated rates are unsure once they are so high, the mean width would be 5.1%. The fitted force constants give no imaginary phonon.", "The solution itself came to 1.13 W/(m K), as a mean over directions. That and the figures below may be far off, and count as no values. In our tests, crystals that were too anharmonic mostly came out at 0.4 to 0.9 times their measured conductivities, but CuI at 4 times. The force constants were fitted to the forces in 80 randomly displaced supercells, with Born charges found by perturbation theory with PBEsol+U, on the crystal as relaxed in that, with a U of 4 eV on Pu.", "By direction, the solution came to 1.32 W/(m K) in the plane of a and b, and 0.76 along c.", "The heat capacity is 1.71 MJ/(m³ K). In displacements as large as classical thermal motion's, the cubic forces are 28% of the harmonic ones. The strongest bonds set that figure, which says little of a loosely held atom. Over all the modes, most of which carry little heat, the phonons' widths are on average 8.1% of their frequencies, and would be 5.1% without four-phonon scattering. Four-phonon collisions make 13% of the scattering of those that carry the heat.", "Half of the heat is carried by phonons below 37 cm⁻¹, and nine tenths below 84, in a spectrum that reaches 278. Half is carried by free paths of over 10 nm, in modes that hold 0.87% of the heat capacity. Half is carried by phonons that are faster than 1.9 km/s, and half by those that live longer than 5.2 ps. These medians follow whichever modes still carry the heat, so more scattering can raise them.", "By frequency, in steps of 20 cm⁻¹ from zero, the shares of the heat are 26, 26, 22, 15, 7 and 0%, with 5% above 120. By branch, counted from the lowest at each wavevector, the first 6 carry 22, 23, 25, 2, 1 and 1%, and the other 42 together 25%.", "These are the 8 modes with the largest shares of the heat on this mesh of 441 wavevectors, each with its number of equivalent wavevectors, its frequency, speed and lifetime, and their joint share: branch 2 at q = (0, 1/7, 1/3), ×6, 18 cm⁻¹, 2.0 km/s, 74 ps, 7.8%; branch 1 at q = (0, 1/7, 1/3), ×6, 17 cm⁻¹, 1.9 km/s, 72 ps, 6.6%; branch 3 at q = (0, 0, 1/3), ×2, 18 cm⁻¹, 3.1 km/s, 64 ps, 5.5%; branch 3 at q = (1/7, 0, 0), ×6, 27 cm⁻¹, 4.0 km/s, 11 ps, 5.3%; branch 3 at q = (1/7, 0, 1/3), ×6, 31 cm⁻¹, 3.4 km/s, 10 ps, 3.0%; branch 1 at q = (1/7, 0, 2/3), ×6, 26 cm⁻¹, 1.9 km/s, 38 ps, 2.9%; branch 2 at q = (1/7, 0, 0), ×6, 16 cm⁻¹, 2.4 km/s, 15 ps, 2.6%; branch 3 at q = (1/7, 1/7, 0), ×6, 46 cm⁻¹, 3.5 km/s, 5.2 ps, 1.5%. The modes nearest Γ also stand for the longer waves that the mesh misses, so their shares, and those of the lowest frequencies, depend on the mesh.", "It would be 14% higher without four-phonon scattering, the same with one isotope of each element, and the same by relaxation times, which treat every collision as resisting the flow. Tunnelling between modes gives 19% of it, or 0.22 W/(m K), which is left out of the shares of the heat above. Our own correction for the longest sound waves, which phono3py's mesh samples poorly, gives 11% of the conductivity. In grains of 100 nm, whose walls scatter every phonon, it is 0.91 W/(m K), or 81% as much. That includes 0.22 W/(m K) of tunnelling, which was calculated again with the walls' scattering added to the modes' widths. Of the heat in those grains, tunnelling aside, half is carried below 46 cm⁻¹ and nine tenths below 89, and the lowest three branches carry 62%. With tunnelling, the conductivity within such a grain is 1.12 W/(m K) along a, 1.12 along b and 0.50 along c. Tunnelling isn't calculated again for the mean values without four-phonon scattering and with one isotope of each element, but is held at 0.22 W/(m K).", "By the fitted force constants, the lowest optical mode at Γ is 55 cm⁻¹, moving the atoms mostly along c, with 70% of its kinetic energy on Bi and 22% on Pu; and the lowest mode of the waves that double the cell, at q = (0, 0, 3/2), is 34 cm⁻¹, moving the atoms mostly perpendicular to c, with 65% of its kinetic energy on Pu, 20% on Bi and 14% on S (11% on S2). Under 40 cm⁻¹ the fit can be off by tens of cm⁻¹, and can hide a weak instability. A mode can be low because its atoms are heavy, so these shares needn't show which atom is held most loosely.", "At 600 K its phonons are strongly damped. Heat then also shifts their frequencies, which is left out, and can change the value by a third or more. This cell is nearly made up of copies of a smaller one, whose branches it folds together, so tunnelling's share isn't settled. In our test, on structures that a learned potential relaxed and with its forces, practically pure MgO, Si and AlN in cells of 16 to 64 atoms got 11 to 25% less conductivity than in their own cells, and up to 22% of it counted as tunnelling, against under 1%.", "A separate calculation of its harmonic spectrum, by frozen waves, found no imaginary mode at its own wavevectors.", "The remaining notes are on the crystal's structure and ground state.", "The ground state's moments on plutonium are the spins alone, without the orbital moments that spin–orbit coupling brings. The real moments on plutonium, and their order, may be quite different, or they may vanish.", "The magnetic order is undecided, since the lowest states are too close to rank with confidence."]}, "run_times": {"this_property": ["Drawing of randomly displaced supercells: 1 s on 4 vCPUs (AMD EPYC).", "r²SCAN single point, 83 runs (spin-polarised): from 59 s (48 atoms, 4 k-points) to 22 min (80 atoms, 12 k-points) on 16 vCPUs, summing to 6.5 h.", "r²SCAN single point, 5 runs (spin-polarised): from 13 min to 22 min (both of those: 80 atoms, 4 k-points) on 32 vCPUs, summing to 88 min.", "r²SCAN single point, with its SCF unconverged, 2 runs (80 atoms, 4 k-points, spin-polarised): 5.9 to 12 min each on 16 vCPUs.", "PBEsol+U single point, 5 runs (16 atoms, spin-polarised): from 4 s (16 k-points, light settings) to 27 s (5×5×5 k-mesh) on 4 vCPUs (AMD EPYC), summing to 62 s.", "PBEsol+U search for the lowest filling of the orbitals, 2 runs (16 atoms, 9 k-points, spin-polarised, light settings): 5 to 33 s each on 4 vCPUs (AMD EPYC).", "PBEsol+U relaxation (16 atoms, 3×3×3 k-mesh, spin-polarised, 6 steps): 61 s on 4 vCPUs (AMD EPYC).", "PBEsol+U single point with band energies (16 atoms, 5×5×5 k-mesh, bands at 35 k-points, spin-polarised): 17 s on 16 vCPUs (AMD EPYC).", "PBEsol+U single point with band energies (16 atoms, 5×5×5 k-mesh, bands at 3 k-points, spin-polarised): 34 s on 4 vCPUs (AMD EPYC).", "PBEsol+U DFPT permittivity and Born charges with their ground state (16 atoms, 50 k-points, 144-point k-mesh for the field's response in a reduced basis, spin-polarised): 3.6 min on 16 vCPUs (Intel Xeon).", "phono3py and FourPhonon, phonon Boltzmann transport with three-phonon scattering and randomly sampled four-phonon processes, after a fit of force constants to given forces (16 atoms, 441 three-phonon q-points): 2.9 min on 16 vCPUs (Intel Xeon).", "Together these used 158 vCPU-hours."]}}